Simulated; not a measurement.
{"formula": "Zn13In", "space_group": "Fm-3c", "property": "optical response and colour of a metal", "method": {"name": "r²SCAN", "program": "dft", "known_error": "In our tests on 21 metals, its reflectance near 633 nm missed the measured one by 4 percentage points in the median, but by 19 to 28 in copper, TiN and AuAl₂, and in an earlier test by 38 in VN."}, "notes": ["The spectrum is that of independent particles, without local fields or spin–orbit coupling. The free electrons' damping isn't calculated, but taken as 0.1 eV. The transitions between bands are smeared by 0.1 eV, and their lifetimes, which would smooth peaks and dips, are left out.", "A reflectance is a flat surface's at normal incidence, and the colour is that of its mirror reflection in daylight. They and ε are means over polarisations. The film is free-standing and has that mean ε, and the sunlight is AM1.5G. The sphere is far smaller than the wavelength, and a value for a range is a mean over photon energy.", "The lowest plasmon is taken as the first energy at which ε₁ rises through zero with an ε₂ under 2, or under 5 if that zero is sharp. The strongest peak of energy loss can lie far higher. Over 8 eV ε₁ often grazes zero, so the plasmon can be many eV wide, and another zero could have counted. Its energy hasn't been tested against measurement."], "structure": {"cell": {"a": 12.114}, "sites": [["Zn", "8b", 0, 0, 0], ["Zn", "96i", 0, 0.1192, 0.1804], ["In", "8a", 0.25, 0.25, 0.25]], "relaxed_in": "r²SCAN", "starting_structure": "a calculated one from the Alexandria database"}, "values": {"unscreened_plasma_energy_of_free_electrons_eV": 3.91, "lowest_plasmon_eV": 11.82, "interband_onset_eV": null, "reflectance_percent": {"450 nm": 79, "550 nm": 78, "633 nm": 78, "650 nm": 79}, "permittivity_at_633_nm": {"ε1": -32, "ε2": 46}, "interband_ε2": {"0.5 eV": 62, "0.75 eV": 57, "1 eV": 86, "1.25 eV": 89, "1.5 eV": 104, "2 eV": 44, "3 eV": 15, "5 eV": 2.2}, "plasmonic_quality_−ε1/ε2_at_633_nm": 0.69, "colour_CIELAB": {"L*": 91, "a*": 0, "b*": -1, "C*": 1}, "sunlight_absorbed_by_an_opaque_piece_percent": 24, "daylight_through_a_10_nm_film_percent": 7, "absorption_of_a_small_sphere_in_water_um2_per_um3": {"400 to 700 nm": 5.5, "700 to 1350 nm": 1.4}, "mean_interband_ε2_from_800_to_2500_nm": 80}, "ground_state": {"method": "r²SCAN", "program": "dft", "energy_above_hull_meV_per_atom": 6, "magnetic_order": "none"}, "notes_on_the_results": {"notes": ["The mean ε₁ first rises through zero at 0.40 eV, but with an ε₂ of 80 that is too damped to count as a plasmon. The lowest zero that is sharp, or has little loss, is the plasmon at 11.82 eV.", "Up to 8 eV, the mean ε₂ of the transitions between bands has a local peak of 106 at 1.4 eV. It is already over 1 at 0.3 eV, the lowest energy that is looked at, so no onset is given. A clear window, in which it stays under 1 just above the plasmon, is looked for only where the plasmon lies under 5 eV.", "The absorption of a small sphere of it in water has no strong, clear peak between 0.5 and 5 eV, but rises to 63 μm² per μm³ by 5 eV. The sphere's plasmon needs ε₁ near −3.5 and a small ε₂."]}, "run_times": {"this_property": ["r²SCAN single point with independent-particle optics (28 atoms, 5×5×5 k-mesh, 303 bands, k·p interpolation between the k-points): 4.6 min on 4 vCPUs (Intel Xeon)."]}}